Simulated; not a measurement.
{"material": "amorphous Ta₂O₅", "defect": "interstitial F", "method": "These results are calculated by density functional theory, in the hybrid HSE06 unless a key names another functional. The film is modelled by 6 periodic cells, with no surface, which were chosen from 8 for a low energy and a wide gap. First the learned potential PET-MAD-S 1.6 quenched them from the melt at about 70 K/ps, with springs to keep hot anions from pairing. r²SCAN then aged each by keeping whichever of over 100 local disturbances lowered it, and r²SCAN+rVV10 relaxed it to zero stress. Plain r²SCAN then relaxed its atoms once more. Each site is a random hollow of a cell. The film only relaxes about the defect, and isn't melted or annealed with it, so an impurity that was there during growth may be bonded otherwise. The search can move the defect by a bond or more, and to another place at each charge. Our plane-wave PAW DFT code relaxed each charge at fixed volume and spin, first in r²SCAN (500 eV) from distorted starts and from the neighbouring charges' structures, and then in HSE06 (450 eV) from the best of those, at Γ. Spin–orbit coupling and zero-point motion are left out. Charged cells have Kumagai and Oba's correction, and vertical levels that of Gake et al., both in our own code, with the film's dielectric constants from perturbation theory in r²SCAN, at Γ in one to three of its cells.", "known_error": "In our tests, mostly on vacancies, H and main-group guests in oxides and nitrides, a site's thermodynamic level in HSE06 moved by 0.05 eV in VASP at the same structures (root mean square), by 0.2 in a cell four times as large, and by 0.2 with 60% more starts, which moved a mean of six sites by 0.1. Most hardly moved, and a few by 1 eV or more. Those starts moved HSE06's vertical levels by 0.4 eV, and formation energies in both HSE06 and r²SCAN by 0.2, apart from two sites in Si₃N₄. Where we compared them, HSE06's gaps of such cells lay from about 1.5 eV under measured ones (SiO₂ and AlN) to about 1 over (Nb₂O₅), so whether a level near an edge is in a real film's gap isn't settled.", "check_against_measurements": "In HSE06, eleven vertical levels in amorphous oxides were 0.9 eV from measured absorption, photoemission and detrapping energies (root mean square), which misses our bar of 0.6, though an absorption also has the attraction that these leave out. The error in a change was 1.2 eV, against 2.1 for predicting none. HSE06's thermodynamic levels in two silicate glasses failed against redox potentials in melts: under 80% of pairs were in order, and changes were worse than predicting none. A melt compensates each charge and these cells don't, and the errors follow the defect's charge, by about 1 eV for each unit.", "definitions": "A level is the Fermi level at which two relaxed charges are equal in energy, whatever barrier lies between them. A vertical level keeps the atoms of its first charge, and has no attraction between electron and hole. Each method's edges are its own highest filled and lowest empty levels of the same cell with nothing added. They can be tail states, and they and the film's own traps can lie on the miscoordinated atoms that a fast quench leaves. U is the level at which a charge gains an electron less that at which it loses one. It is given only at sites where every carrier is on or beside the defect, so its mean needn't be the difference of the mean levels. A carrier counts as spread if under about half of it lies in a sphere of 15 atoms' volume. So small a cell can't hold a shallow, hydrogen-like state. A state with no unpaired electron is spin-restricted. Each method has its own state of each charge, which is the lowest that it found, except that one with a spread carrier has to be 0.7 eV lower to count, and one with a carrier trapped elsewhere 0.5 eV. Charges that weren't tried can be lower, as the film itself can trap further carriers. A bond is any contact within 0.45 Å of the covalent radii's sum that no third atom bridges at over 80°. Formation energies have the Fermi level at the method's own valence edge, and exchange atoms with F₂ molecules. They leave out what the glass itself gained, where undoing the defect shows a gain. An atom's spin or share is that in its Voronoi cell.", "charges_tried": ["0", "−1"], "site": "4 of 6", "place_angstrom": [0.65, 8.59, 8.38], "the_host_cells_atoms_by_number_of_bonds_in_r2scan": {"O": {"2": 60, "3": 15}, "Ta": {"4": 1, "5": 14, "6": 14, "7": 1}}, "structure_before_relaxing_made_from_the_r2scan_host": {"lattice_angstrom": [[11.385, -0.149, 0.019], [-0.15, 11.592, -0.033], [0.018, -0.032, 11.585]], "positions_angstrom": {"O1": [10.08, 2.67, 7.03], "O2": [6.6, 0.81, 3.03], "O3": [1.36, 6.99, 7.25], "O4": [3.78, 0.42, 7.86], "O5": [0.48, 7.33, 9.8], "O6": [8.26, 4.22, 11.68], "O7": [0.49, 2.14, 9.58], "O8": [6.89, 9.37, 9.47], "O9": [7.6, 3.61, 7.08], "O10": [2.51, 10.36, 0.51], "O11": [4.69, 9.65, 7.81], "O12": [7.02, 8.35, 1.96], "O13": [11.04, 9.82, 5.12], "O14": [7.84, -1.3, 3.63], "O15": [6.18, 9.3, 5.57], "O16": [6.3, 3.47, 1.63], "O17": [4.39, 12.11, 4.33], "O18": [3.3, 6.65, 11.03], "O19": [7.62, 5.57, 5.23], "O20": [2.9, 8.93, 9.8], "O21": [3.16, 3.26, 3.51], "O22": [10.96, 4.2, 2.57], "O23": [5.86, 11.61, 6.14], "O24": [5.0, 9.76, 3.15], "O25": [5.49, 5.91, 6.39], "O26": [0.71, 3.21, 4.6], "O27": [2.99, 5.38, 8.45], "O28": [10.39, 6.23, 0.28], "O29": [1.05, 8.03, 0.74], "O30": [7.23, 1.32, 10.94], "O31": [9.91, 0.61, 10.91], "O32": [1.83, 5.92, 3.08], "O33": [3.13, 7.97, 2.15], "O34": [2.7, 1.44, 5.53], "O35": [10.83, 11.57, 8.2], "O36": [8.93, 3.02, 9.53], "O37": [5.44, 6.15, 1.56], "O38": [9.92, 4.56, 5.12], "O39": [10.57, 9.06, 7.38], "O40": [4.81, 8.71, 12.05], "O41": [4.74, -0.13, -0.85], "O42": [8.76, 2.34, 4.22], "O43": [1.4, 4.73, 10.34], "O44": [5.26, 4.44, 10.68], "O45": [5.44, 7.28, 4.06], "O46": [7.19, 8.03, 7.38], "O47": [10.53, 6.99, 5.65], "O48": [8.61, 5.39, 2.57], "O49": [8.7, 2.24, 1.59], "O50": [7.46, 10.57, 0.38], "O51": [10.63, 3.26, 0.09], "O52": [1.69, 3.47, 1.33], "O53": [5.51, 6.9, 9.08], "O54": [4.97, 2.94, 6.67], "O55": [10.93, 4.89, 8.23], "O56": [8.29, 5.77, 8.56], "O57": [1.56, 8.15, 4.63], "O58": [6.59, 11.63, 8.61], "O59": [1.82, 9.71, 7.11], "O60": [1.99, 11.42, 9.68], "O61": [3.05, 2.33, 10.8], "O62": [9.18, 7.98, 10.01], "O63": [1.12, 0.97, 0.16], "O64": [9.67, 8.7, 1.1], "O65": [7.14, 6.5, 11.04], "O66": [0.72, 9.73, 2.76], "O67": [3.63, 1.03, 1.75], "O68": [6.24, 3.42, 4.28], "O69": [1.26, 0.86, 3.19], "O70": [10.63, 0.6, 5.22], "O71": [8.32, 10.63, 6.8], "O72": [10.82, 6.96, 3.08], "O73": [11.19, 9.85, 10.6], "O74": [8.25, 7.74, 4.51], "O75": [9.77, 11.05, 2.4], "Ta76": [10.14, 10.75, 6.67], "Ta77": [4.39, 1.2, 6.33], "Ta78": [9.17, 4.08, 8.09], "Ta79": [6.02, 10.81, 4.24], "Ta80": [3.07, 0.58, 0.01], "Ta81": [1.41, 4.15, 3.03], "Ta82": [7.3, 2.46, 2.95], "Ta83": [11.18, 10.98, 3.55], "Ta84": [1.27, 3.03, 11.06], "Ta85": [6.26, 4.25, 5.96], "Ta86": [4.24, 5.78, 9.75], "Ta87": [8.92, 2.14, 11.29], "Ta88": [6.42, 4.98, 0.48], "Ta89": [9.8, 4.78, 1.17], "Ta90": [3.02, 1.44, 3.56], "Ta91": [6.43, 11.18, 10.41], "Ta92": [1.08, 5.91, 8.8], "Ta93": [5.16, 7.96, 2.25], "Ta94": [10.33, 2.7, 5.2], "Ta95": [8.29, 9.75, 1.81], "Ta96": [1.19, 7.81, 2.8], "Ta97": [0.49, 8.29, 6.22], "Ta98": [10.72, 8.1, 11.14], "Ta99": [2.96, 10.22, 8.42], "Ta100": [6.54, 9.98, 7.49], "Ta101": [7.51, 7.32, 9.38], "Ta102": [2.94, 8.55, 11.71], "Ta103": [0.22, 0.26, 10.04], "Ta104": [6.63, 7.31, 5.51], "Ta105": [9.4, 6.22, 4.26], "F106": [0.65, 8.59, 8.38]}}, "gap_in_hse06_ev": 5.05, "gap_in_r2scan_ev": 3.94, "levels": [{"charges": "0/−1", "above_valence_edge_in_hse06_ev": 0.77, "below_conduction_edge_in_hse06_ev": 4.29, "above_valence_edge_in_r2scan_ev": 0.1, "notes_on_hse06": ["Here the spin changes on the atoms beside the F, and hardly on the F itself."]}], "vertical_levels": [{"from_charge": "0", "to_charge": "−1", "above_valence_edge_in_hse06_ev": 2.34, "below_conduction_edge_in_hse06_ev": 2.71}], "states_in_hse06": [{"charge": "0", "unpaired_electrons": 1, "carriers": "on or beside the defect", "lowest_of_the_charges_tried_at_fermi_levels": "below 0.77 eV", "formation_energy_in_hse06_ev": -0.29, "formation_energy_in_r2scan_ev": -0.7, "bonds_of_the_added_F": "Ta at 2.11, Ta at 2.22 Å", "atoms_with_most_spin": [{"atom": "O60", "spin": 0.85, "from_the_added_atom_angstrom": 2.5, "bonds": "Ta at 2.12, Ta at 2.22, Ta at 2.35 Å"}], "unpaired_electrons_tried_in_either_method": [1], "starts": {"HSE06": 2, "r²SCAN": 24}, "largest_force_ev_per_angstrom": 0.016, "relaxed_positions_of_atoms_that_moved_over_0.15_angstrom": {"O3": [1.18, 6.83, 7.18], "O17": [4.28, 12.03, 4.42], "O31": [10.04, 0.64, 11.1], "O34": [2.75, 1.61, 5.62], "O35": [9.79, 11.51, 8.62], "O39": [10.67, 9.15, 7.48], "O43": [1.48, 4.6, 10.24], "O47": [10.4, 7.08, 5.64], "O55": [10.89, 4.87, 8.38], "O59": [1.98, 9.42, 7.04], "O71": [8.34, 10.5, 6.65], "O73": [11.32, 9.86, 10.51], "Ta76": [10.15, 10.84, 6.85], "Ta99": [3.05, 10.07, 8.32], "Ta103": [0.02, 0.25, 9.82], "F106": [0.57, 11.66, 7.68]}}, {"charge": "−1", "unpaired_electrons": 0, "lowest_of_the_charges_tried_at_fermi_levels": "above 0.77 eV", "formation_energy_in_hse06_ev": 0.48, "formation_energy_in_r2scan_ev": -0.6, "correction_included_in_hse06_ev": 0.01, "bonds_of_the_added_F": "Ta at 2.14, Ta at 2.19 Å", "unpaired_electrons_tried_in_either_method": [0], "starts": {"HSE06": 1, "r²SCAN": 16}, "largest_force_ev_per_angstrom": 0.035, "relaxed_positions_of_atoms_that_moved_over_0.15_angstrom": {"O3": [1.2, 6.86, 7.19], "O13": [11.14, 9.92, 5.27], "O31": [10.06, 0.64, 11.07], "O35": [9.87, 11.52, 8.62], "O39": [10.67, 9.16, 7.49], "O47": [10.44, 7.13, 5.65], "O55": [10.87, 4.91, 8.37], "O59": [1.98, 9.46, 7.14], "O71": [8.34, 10.52, 6.65], "Ta76": [10.15, 10.86, 6.87], "Ta103": [0.19, 0.26, 9.8], "F106": [0.62, 11.7, 7.66]}}]}